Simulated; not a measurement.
{"formula": "AgBiSe3", "space_group": "Cmcm", "property": "lattice thermal conductivity", "of": {"temperature_K": 600}, "method": {"name": "the phonons' Boltzmann equation with three-phonon, four-phonon and isotope scattering but none by electrons, and wave-like tunnelling between branches, on forces from r²SCAN+rVV10", "program": "The DFT code, phono3py 4.13 and FourPhonon 1.3, with our own scripts for the force constants", "known_error": "In our tests near 300 K, some in PBEsol, crystals that were too anharmonic for this method or had imaginary modes came out at 0.3 to 4 times the measured value."}, "notes": ["The crystal is taken as perfectly ordered, and any mixing of its elements on one kind of site, as in a solid solution, would usually lower the conductivity, and greatly if their masses differ widely.", "An element's sites are numbered in the order in which the structure lists them.", "The supercells' electrons are smeared by 0.2 eV, which weakens any anomaly that comes from the Fermi surface.", "Wavevectors q are in the reciprocal axes of the conventional cell. After ≡ comes the shortest equivalent one.", "The vibrations are calculated without spin–orbit coupling, which can shift them with such heavy atoms.", "The remaining notes are on the crystal's structure and ground state.", "r²SCAN+rVV10 puts Cu's and Ag's filled d levels too high, so such a compound's gap is typically 0.6 to 1.1 eV too narrow, and can close."], "caution": "Some of these results are doubtful; see the notes after them.", "structure": {"cell": {"a": 4.119, "b": 14.316, "c": 8.6}, "sites": [["Ag", "4a", 0, 0, 0], ["Bi", "4c", 0, 0.2591, 0.25], ["Se", "4c", 0, 0.8956, 0.25], ["Se", "8f", 0, 0.3763, 0.61]], "relaxed_in": "r²SCAN+rVV10", "starting_structure": "a calculated one from the Alexandria database"}, "values": {"conductivity_W_per_m_K": null}, "ground_state": {"method": "r²SCAN+rVV10", "program": "dft", "energy_above_hull_meV_per_atom": 104, "magnetic_order": "none"}, "notes_on_the_results": {"notes": ["The conductivity isn't settled, since in displacements as large as thermal motion's at 600 K the cubic forces are 40.9% of the harmonic ones, and we trust force constants of the lattice at rest only up to 30%. The fitted force constants give no imaginary phonon.", "Its phonons' widths are on average 39.6% of their frequencies, counting none as over 100%, where we trust this perturbation theory only up to 8%. Without four-phonon scattering, whose calculated rates are unsure once they are so high, the mean width would be 25.0%. The solution itself came to 0.29 W/(m K), as a mean over directions. That and the figures below may be far off, and count as no values. In our tests, crystals that were too anharmonic mostly came out at 0.4 to 0.9 times their measured conductivities, but CuI at 4 times. The force constants were fitted to the forces in 128 randomly displaced supercells, without the long-range forces of Born charges, which need a gap.", "By direction, the solution came to 0.38 W/(m K) along a, 0.25 along b and 0.25 along c.", "In r²SCAN+rVV10 the crystal has no gap, or one of under 0.1 eV. Heat that electrons carry, which is most of a good metal's, is left out, and so is their scattering of phonons. In our test, InAs, InSb and black phosphorus, whose calculated gaps are under 0.1 eV, came within 13% of their measured conductivities. Cu, TiC and θ-TaN came within 15% of the lattice's part in published calculations that have that scattering, but W was 4 times as high. Al was about 2 to 3.5 times as high as published even without it. TiN, HfN, TaC and NbC, which were checked for their high values, were 4 to 9 times as high as published lattice parts.", "The heat capacity is 1.62 MJ/(m³ K). In displacements as large as classical thermal motion's, the cubic forces are 41% of the harmonic ones. The strongest bonds set that figure, which says little of a loosely held atom. Over all the modes, most of which carry little heat, the phonons' widths are on average 39.6% of their frequencies, and would be 25.0% without four-phonon scattering. Four-phonon collisions make 34% of the scattering of those that carry the heat.", "Half of the heat is carried by phonons below 34 cm⁻¹, and nine tenths below 103, in a spectrum that reaches 238 and whose widest gap runs from 189 to 227. Half is carried by free paths of over 0.60 nm, in modes that hold 3.5% of the heat capacity. Half is carried by phonons that are faster than 1.2 km/s, and half by those that live longer than 0.57 ps. These medians follow whichever modes still carry the heat, so more scattering can raise them.", "By frequency, in steps of 20 cm⁻¹ from zero, the shares of the heat are 29, 28, 18, 8, 5, 3, 2 and 3%, with 3% above 160. By branch, counted from the lowest at each wavevector, the first 6 carry 14, 25, 10, 5, 7 and 4%, and the other 24 together 34%.", "These are the 8 modes with the largest shares of the heat on this mesh of 1,050 wavevectors, each with its number of equivalent wavevectors, its frequency, speed and lifetime, and their joint share: branch 2 at q = (1/15, 1/5, 0), ×4, 12 cm⁻¹, 1.6 km/s, 18 ps, 5.0%; branch 2 at q = (0, 1/5, 0), ×2, 7 cm⁻¹, 1.4 km/s, 16 ps, 1.8%; branch 1 at q = (0, 1/5, 0), ×2, 7 cm⁻¹, 1.4 km/s, 15 ps, 1.7%; branch 2 at q = (1/15, 0, 0), ×2, 10 cm⁻¹, 1.8 km/s, 7.1 ps, 1.6%; branch 2 at q = (1/15, 1/5, 1/7), ×8, 14 cm⁻¹, 1.4 km/s, 3.7 ps, 1.4%; branch 2 at q = (0, 0, 1/7), ×2, 7 cm⁻¹, 1.2 km/s, 13 ps, 1.4%; branch 2 at q = (1/15, 2/5, 0), ×4, 17 cm⁻¹, 1.5 km/s, 5.8 ps, 1.2%; branch 2 at q = (1/15, 0, 1/7), ×4, 12 cm⁻¹, 1.5 km/s, 4.1 ps, 1.1%. The modes nearest Γ also stand for the longer waves that the mesh misses, so their shares, and those of the lowest frequencies, depend on the mesh. The four-phonon rates are sampled at random, so the lifetime and share of a mode that is scattered mostly that way can be far off.", "It would be 25% higher without four-phonon scattering, the same with one isotope of each element, and 2% lower by relaxation times, which treat every collision as resisting the flow. Tunnelling between modes gives 69% of it, or 0.20 W/(m K), which is left out of the shares of the heat above. Our own correction for the longest sound waves, which phono3py's mesh samples poorly, gives 3% of the conductivity. In grains of 100 nm, whose walls scatter every phonon, it is 0.29 W/(m K), or 100% as much. That includes 0.20 W/(m K) of tunnelling, which was calculated again with the walls' scattering added to the modes' widths. Of the heat in those grains, tunnelling aside, half is carried below 36 cm⁻¹ and nine tenths below 106, and the lowest three branches carry 48%. With tunnelling, the conductivity within such a grain is 0.38 W/(m K) along a, 0.24 along b and 0.25 along c. Tunnelling isn't calculated again for the mean values without four-phonon scattering and with one isotope of each element, but is held at 0.20 W/(m K).", "By the fitted force constants, the lowest optical mode at Γ is 23 cm⁻¹, moving the atoms mostly along a, with 58% of its kinetic energy on Se (58% on Se2) and 42% on Ag; and the lowest mode of the waves that double the cell, at q = (1, 0, 1/2) ≡ (0, 1, 1/2), is 10 cm⁻¹, moving the atoms mostly along a, with 41% of its kinetic energy on Bi, 36% on Se (29% on Se2) and 24% on Ag. Under 40 cm⁻¹ the fit can be off by tens of cm⁻¹, and can hide a weak instability. A mode can be low because its atoms are heavy, so these shares needn't show which atom is held most loosely.", "At 600 K its phonons are strongly damped. Heat then also shifts their frequencies, which is left out, and can change the value by a third or more.", "A separate calculation of its harmonic spectrum, by frozen waves, found no imaginary mode at its own wavevectors.", "The remaining notes are on the crystal's structure and ground state.", "The crystal's relaxation began in space group P2_1/m with 10 atoms in the primitive cell, and ended within 0.03 Å of the higher symmetry of space group Cmcm.", "Spin–orbit coupling takes the ground state's density of states at the Fermi level from 0.07 to 0.11 per eV per atom."]}, "run_times": {"this_property": ["Drawing of randomly displaced supercells: 1 s on 4 vCPUs (AMD EPYC).", "r²SCAN+rVV10 single point, 132 runs: from 10 s (30 atoms, 3×3×3 k-mesh) to 2.1 min (50 atoms, 24 k-points) on 16 vCPUs, summing to 1.9 h.", "phono3py and FourPhonon, phonon Boltzmann transport with three-phonon scattering and randomly sampled four-phonon processes, after a fit of force constants to given forces (10 atoms, 1,050 three-phonon q-points): 5.3 min on 16 vCPUs (Intel Xeon).", "Together these used 32 vCPU-hours."]}}